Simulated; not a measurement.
{"formula": "ScZr2Sb", "space_group": "Cmcm", "property": "relaxed structure and formation energy", "method": {"name": "r²SCAN", "program": "dft", "known_error": "On compounds other than oxides and halides in our tests, it missed measured formation enthalpies by 0.06 eV per atom and volumes by 1.6% on average. Its competing phases and elements may have used one too. Put on one zero, their energies agreed within 0.13 meV per atom in nine of ten, but about one magnetic run in fifty ended in another state."}, "notes": ["A learned potential took the relaxation's first steps, and DFT finished it. No distortion of lower symmetry was looked for, except any that an order of spins or orbitals brings, so the crystal may be unstable against one.", "The values with spin–orbit coupling rest on a further run, with no atom moved. All the others leave it out.", "The hull is built from a list of measured and predicted phases of these elements, in the same method. Most of those were relaxed by a learned potential and then loosely by DFT, which in a few left the potential's cell as it was.", "In our tests the cohesive energies of 22 transition metals missed by 0.4 eV per atom on average, and a compound carries its elements' errors in proportion.", "The states at the Fermi level are averaged over about 0.1 eV.", "A label such as Zr1 counts that element's sites, in the structure's order.", "Our list of phases has no other structure of this formula, so none was compared."], "structure": {"cell": {"a": 4.257, "b": 20.637, "c": 4.276}, "sites": [["Sc", "4c", 0, 0.1912, 0.25], ["Zr", "4c", 0, 0.5569, 0.25], ["Zr", "4c", 0, 0.943, 0.25], ["Sb", "4c", 0, 0.3323, 0.25]], "relaxed_in": "r²SCAN", "before_relaxation": {"source": "a calculated one from the Alexandria database", "space_group": "Cmcm", "cell": {"a": 4.255, "b": 20.658, "c": 4.284}, "sites": [["Sc", "4c", 0, 0.1912, 0.25], ["Zr", "4c", 0, 0.5573, 0.25], ["Zr", "4c", 0, 0.943, 0.25], ["Sb", "4c", 0, 0.3322, 0.25]]}}, "values": {"formation_energy_eV_per_atom": -0.632, "energy_above_hull_meV_per_atom": 0, "cohesive_energy_eV_per_atom": 5.12, "band_gap_eV": 0.0, "states_at_fermi_level_per_eV_per_atom": 0.89, "unenhanced_sommerfeld_coefficient_mJ_per_K2_per_mol_of_atoms": 2.1, "density_g_per_cm3": 6.17, "volume_Å3_per_atom": 23.48, "magnetic_order": "none", "formation_energy_with_spin_orbit_eV_per_atom": -0.631, "band_gap_with_spin_orbit_eV": 0.0, "states_at_fermi_level_with_spin_orbit_per_eV_per_atom": 0.89, "dimensions_of_bonding": 3, "is_polar": false, "nearest_neighbours_Å": {"Sc–Sb": 2.91, "Zr–Zr": 3.02}, "neighbours": {"Sc": "5 Sb (1 at 2.91 and 4 at 3.06 Å) and 4 Zr (2 at 3.49 and 2 at 3.50 Å)", "Zr1": "8 Zr (4 at 3.02, 2 at 3.17 and 2 at 3.18 Å), 2 Sb at 3.13 Å and 2 Sc at 3.49 Å [cuboctahedron]", "Zr2": "8 Zr (4 at 3.02, 2 at 3.17 and 2 at 3.18 Å), 2 Sb at 3.12 Å and 2 Sc at 3.50 Å [cuboctahedron]", "Sb": "5 Sc (1 at 2.91 and 4 at 3.06 Å) and 4 Zr (2 at 3.12 and 2 at 3.13 Å)"}, "shortest_distances_of_other_pairs_Å": {"Sc–Sc": 3.87}, "lowest_mixture_of_other_formulas": [{"formula": "ScZrSb", "space_group": "P4/nmm", "share_of_atoms": 0.75, "formation_energy_eV_per_atom": -0.843, "structure_is_from": "our own calculations"}, {"formula": "Zr", "share_of_atoms": 0.25}], "energy_above_that_mixture_meV_per_atom": 0}, "notes_on_the_results": {"notes": ["The formation energy is relative to hcp Sc (ferromagnetic in r²SCAN, unlike the real metal; the moments lower that metal by about 40 meV per Sc atom), ω-Zr (lower in r²SCAN than its usual form) and rhombohedral Sb.", "The relaxed crystal is itself among the listed phases, one from Alexandria.", "No lower state came from starting with parallel or opposed spins."]}, "run_times": {"relaxation_and_ground_state": ["The learned potential PET-MAD, first guess at the structure, which DFT may not use (8 atoms): 13 s on 4 vCPUs (AMD EPYC).", "r²SCAN single point, 14 runs (8 atoms): from 11 s (160 k-points, light settings) to 39 s (160 k-points, spin-polarised, light settings) on 4 vCPUs (AMD EPYC), summing to 6.0 min.", "r²SCAN single point, 4 runs (16 atoms, spin-polarised, light settings): from 14 s (80 k-points) to 32 s (144 k-points) on 16 vCPUs (AMD EPYC), summing to 85 s.", "r²SCAN relaxation (8 atoms, 243 k-points, 6 steps): 10 s on 16 vCPUs (AMD EPYC).", "r²SCAN single point with band energies (8 atoms, 270 k-points, bands at 236 k-points): 12 s on 16 vCPUs (AMD EPYC).", "r²SCAN single point with density of states (8 atoms, 100 k-points, 800-point k-mesh for the density of states): 21 s on 4 vCPUs (AMD EPYC).", "r²SCAN+SOC single point with density of states (8 atoms, 100 k-points, 800-point k-mesh for the density of states): 28 s on 16 vCPUs (AMD EPYC).", "Together these used 62 vCPU-minutes."]}}